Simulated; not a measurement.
{"title": "On GaN(0001), with three F for every four top Ga atoms, Hacac hands one acac to one Ga atom, and leaves with one of the surface's halogen atoms", "sort": "barrier of a ligand exchange", "process": "A model of a step in thermal atomic layer etching. Materials and reagents are varied systematically, so this pair needn't be a known or workable etch.", "equation": "F* + Hacac → acac* + HF", "notation": "A star marks what is bound to the surface. Each gas is the one written molecule, though some would condense or form dimers, as those of Al and Ga do strongly. acac is acetylacetonate.", "surface": "GaN(0001), with three F for every four top Ga atoms. The reacting atom is one of the top Ga atoms, chosen for its bonds to F. It starts with 3 N and 3 F as neighbours, of which no F is terminal. Only paths that hand the ligand to that atom were searched.", "series": [{"series": "On fluorides and fluorinated surfaces, Hacac hands one acac to a metal atom, and leaves with one of the surface's halogen atoms", "what_changes": "the surface", "here": "GaN(0001), with three F for every four top Ga atoms"}, {"series": "On GaN(0001), with three F for every four top Ga atoms, a reagent hands one acac to one Ga atom, and leaves with one of the surface's halogen atoms", "what_changes": "the reagent", "here": "Hacac"}, {"series": "On GaN(0001), with three F for every four top Ga atoms, HL hands one L to one Ga atom, and leaves with one of the surface's halogen atoms", "what_changes": "the ligand L", "here": "acac"}], "method": {"slab": "The slab was cut from the bulk crystal, with 4 bilayers, and H on three in four of the back's N atoms, which fills its bands. The lowest 2 bilayers and those H are held. A search with a learned potential then led to a lower form of its top, which DFT confirmed and relaxed. For this record DFT relaxed all but the 76 held atoms of the slab's 152 (Ga₆₄N₆₄H₁₂F₁₂), in a periodic cell of 12.71 by 12.71 Å at 120° (1.40 nm²) that is 27.5 Å high.", "dft": "Plane-wave PAW DFT, with a cutoff of 570 eV (around which the plane waves fade out), the Γ point alone, Gaussian smearing of 0.02 eV and a dipole correction. Each gas is one molecule in a box, at the same cutoff. Structures were converged on r²SCAN+rVV10's own forces, to 0.03 eV/Å unless a doubt says otherwise, by our optimiser, in which a learned potential only chooses the next point. Each energy is then a single point with a search for lower electronic states, magnetic ones included. The values in HSE06-D3(BJ), rev-vdW-DF2, RPBE and ωB97M-V are such single points on r²SCAN+rVV10's structures, and not those methods' own minima or saddles. RPBE has no dispersion term, so can put a state that dispersion binds, as it does a large adsorbed molecule, far too high.", "search": "Paths were searched with the potential PET-MAD (PET-MAD-S 1.6, learned from r²SCAN without spin), with D3(BJ) added. From 32 choices of reacting atoms it relaxed 258 poses with the bonds half made, tried to climb from 51 of them to saddles, and drove the bonds from 20 other starts, and found 28 paths, repeats included. The choices were of these sorts: H goes to a bridging F of the same Ga atom; H goes to a bridging F that isn't bonded to that Ga atom; H goes to a terminal F that isn't bonded to that Ga atom. 7 of the lowest paths were then tried in DFT. The record gives one that runs downhill from the gas if there is one, and otherwise the lowest, preferring those without side reactions. Each saddle has a negative curvature in DFT, and was followed down on both sides. A lower path, or another reaction altogether, may exist. Any barrier between the gas and the path's start wasn't searched for in DFT. Where a path's products lie above its saddle, it was ranked mostly by their energy in the potential. The potential also searched for deeper bound states, from about 30 starts in which the ligand had already passed.", "zero_point_terms": "They are harmonic, from the vibrations of 14 atoms at and around the reacting bonds, with all the others held. None is given for a value whose free molecule isn't wholly among those atoms.", "warnings": "The optimiser's points go through the program's interface for dynamics, which can warn of a trajectory's energy whenever the search jumps to an unrelated structure. A real change of electronic state at a given structure shows against its single point, and is then listed as a doubt."}, "known_errors": ["This sort missed our check against the temperatures at which chlorosilanes begin to exchange Cl for F on fluoride powders, which tests only an order. Over 14 cases, the path's highest point over the free reagent in r²SCAN+rVV10 put 16 of 22 like pairs (73%) in the measured order, where the mark was 75% and chance gives 50%. No other reagent or sort of surface was tested. Si(CH₃)₄, which doesn't react, lay above SiCl₄ on 5 of the 5 fluorides that have both values, where the mark was 5 of 6. No single step's measured barrier was found.", "A search with twice the effort and another seed led DFT to a highest saddle or a product over 0.1 eV lower in 8 of 28 repeated cases (by up to 1.19 eV), and to another sort of outcome in 3. On bare oxides alone, it found a lower one in 4 of 7. A finer k-mesh changed 14 cases' energies by 0.003 eV on average (0.4% of their mean size), and by at most 0.01.", "Molecules and crystals passed our check of the changes between like cases, against measured or tabulated enthalpies, which include the vibrations that these energies lack. r²SCAN+rVV10's mean errors, with their shares of the enthalpies' mean size, were 0.17 eV (5%) for 19 sublimations of halides, 0.10 eV (9%) for 13 gaseous dimers and adducts, 0.31 eV (33%) for 9 gas reactions that each exchange two to four F for Cl (half of it from InF₃ alone) and 0.33 eV (35%) for 4 reactions that form gaseous acetylacetonates. In the first two groups its values mostly lie above the enthalpies. On r²SCAN+rVV10's structures the four shares were 4, 8, 50 and 52% in HSE06-D3(BJ); 11, 10, 39 and 46% in rev-vdW-DF2; 43, 42, 41 and 53% in RPBE; 4, 5, 35 and 24% in ωB97M-V.", "Energies are electronic ones, extrapolated to no smearing, with no zero-point, thermal or entropy terms and no spin–orbit coupling. They hold for this slab and coverage, and the slab's size wasn't varied for this case."], "doubts": ["The slab is undoped, so the field of the crystal's spontaneous polarisation isn't screened by carriers.", "Some of these results are doubtful; see the notes after them."], "reacting_bonds": {"site_and_mechanism": "H goes to a terminal F that isn't bonded to that Ga atom", "bonds_to_form": ["O154–Ga127", "H153–F142"], "bonds_to_break": ["H153–O160"]}, "outcome": "One saddle was found on the path. This path's largest rise is from the adsorbed complex to the products apart. Off this path, a larger rise is the leaving molecule's desorption (with any later settling of the surface), after the exchange, from the most strongly bound state that a separate search found.", "values": [{"quantity": "barrier", "definition": "The energy of the saddle less that of the adsorbed complex. The path itself starts 0.09 eV above the latter, and no barrier between those two was calculated.", "eV": {"r²SCAN+rVV10": 0.41, "HSE06-D3(BJ)": 0.48, "rev-vdW-DF2": 0.43, "RPBE": 0.51, "ωB97M-V": 0.39}, "agreement": "The slab's 4 methods with dispersion span 0.09 eV, or 22% of r²SCAN+rVV10's value.", "zero_point_term_to_add_eV": {"r²SCAN+rVV10": -0.05}}, {"quantity": "saddle's energy from the gas", "definition": "The energy of the saddle less that of the reactants apart. It's negative where the saddle lies below the gas's level.", "eV": {"r²SCAN+rVV10": -2.59, "HSE06-D3(BJ)": -2.61, "rev-vdW-DF2": -2.07, "RPBE": -0.71, "ωB97M-V": -2.61}, "agreement": "The slab's 4 methods with dispersion agree on the sign, and span 0.54 eV, or 21% of r²SCAN+rVV10's value. RPBE, without dispersion, has the same sign as r²SCAN+rVV10."}, {"quantity": "reverse barrier", "definition": "The energy of the saddle less that of the path's end.", "eV": {"r²SCAN+rVV10": 0.4, "HSE06-D3(BJ)": 0.39, "rev-vdW-DF2": 0.42, "RPBE": 0.44, "ωB97M-V": 0.38}, "agreement": "The slab's 4 methods with dispersion span 0.04 eV, or 10% of r²SCAN+rVV10's value.", "zero_point_term_to_add_eV": {"r²SCAN+rVV10": 0.01}}, {"quantity": "largest rise", "definition": "Each method's own largest rise from one state to a later one, between the reactants and the products, among the path's states that it calculated. In r²SCAN+rVV10 it's from the adsorbed complex to the products apart.", "eV": {"r²SCAN+rVV10": 1.4, "HSE06-D3(BJ)": 1.31, "rev-vdW-DF2": 1.13, "RPBE": 0.7, "ωB97M-V": 1.26}, "agreement": "The slab's 4 methods with dispersion span 0.27 eV, or 19% of r²SCAN+rVV10's value.", "zero_point_term_to_add_eV": {"r²SCAN+rVV10": -0.11}}, {"quantity": "adsorption energy", "definition": "The energy of the adsorbed complex less that of the reactants apart. It's negative where the gas binds, before it reacts. Only places near the reacting sites were searched.", "eV": {"r²SCAN+rVV10": -3.01, "HSE06-D3(BJ)": -3.08, "rev-vdW-DF2": -2.5, "RPBE": -1.22, "ωB97M-V": -3.01}, "agreement": "The slab's 4 methods with dispersion agree on the sign, and span 0.58 eV, or 19% of r²SCAN+rVV10's value. RPBE, without dispersion, has the same sign as r²SCAN+rVV10."}, {"quantity": "reaction energy", "definition": "The energy of the products apart less that of the reactants apart. It's negative where the step releases energy. The surface after was relaxed from this path's end, and may not be in its lowest form.", "eV": {"r²SCAN+rVV10": -1.61, "HSE06-D3(BJ)": -1.77, "rev-vdW-DF2": -1.37, "RPBE": -0.52, "ωB97M-V": -1.75}, "agreement": "The slab's 4 methods with dispersion agree on the sign, and span 0.40 eV, or 25% of r²SCAN+rVV10's value. RPBE, without dispersion, has the same sign as r²SCAN+rVV10."}, {"quantity": "reaction energy before anything leaves", "definition": "The energy of the path's end less that of the reactants apart.", "eV": {"r²SCAN+rVV10": -3.0, "HSE06-D3(BJ)": -3.0, "rev-vdW-DF2": -2.49, "RPBE": -1.15, "ωB97M-V": -2.99}, "agreement": "The slab's 4 methods with dispersion agree on the sign, and span 0.51 eV, or 17% of r²SCAN+rVV10's value. RPBE, without dispersion, has the same sign as r²SCAN+rVV10."}, {"quantity": "desorption energy of what leaves", "definition": "The energy of the products apart less that of the path's end. It includes the surface's relaxation afterwards, and no barrier to it was searched for.", "eV": {"r²SCAN+rVV10": 1.39, "HSE06-D3(BJ)": 1.22, "rev-vdW-DF2": 1.12, "RPBE": 0.63, "ωB97M-V": 1.24}, "agreement": "The slab's 4 methods with dispersion agree on the sign, and span 0.27 eV, or 19% of r²SCAN+rVV10's value. RPBE, without dispersion, has the same sign as r²SCAN+rVV10.", "zero_point_term_to_add_eV": {"r²SCAN+rVV10": -0.05}}, {"quantity": "energy of the deepest bound state that a separate search found", "definition": "From the reactants apart. The potential proposed it, and DFT relaxed it. The way into it wasn't calculated. In it the exchange is done, and the molecule that is to leave is still adsorbed. It has the bonds Ga116–O160 1.86, Ga124–F148 1.88, Ga127–O154 1.88, F142–H153 1.16 and F148–H153 1.14 Å.", "eV": {"r²SCAN+rVV10": -3.17, "HSE06-D3(BJ)": -3.31, "rev-vdW-DF2": -2.66, "RPBE": -1.46, "ωB97M-V": -3.14}, "agreement": "The slab's 4 methods with dispersion agree on the sign, and span 0.65 eV, or 21% of r²SCAN+rVV10's value. RPBE, without dispersion, has the same sign as r²SCAN+rVV10."}, {"quantity": "rise from that state", "definition": "The energy of the leaving gas and the surface after the step, less that state's. It is the leaving molecule's desorption (with any later settling of the surface), after the exchange, from the most strongly bound state that a separate search found. It matters only if the molecule reaches that state. The other values count from the path's own states.", "eV": {"r²SCAN+rVV10": 1.56, "HSE06-D3(BJ)": 1.54, "rev-vdW-DF2": 1.29, "RPBE": 0.94, "ωB97M-V": 1.39}, "agreement": "The slab's 4 methods with dispersion span 0.27 eV, or 17% of r²SCAN+rVV10's value."}], "rate_constants": {"about": "log₁₀ of rates in s⁻¹ over one saddle at one site, by harmonic transition-state theory. Each takes its method's energies, and r²SCAN+rVV10's quantum vibrations of the atoms that the zero-point terms cover, with those under 50 cm⁻¹ raised to that. The spread is that of the methods with dispersion. It isn't the whole error, since tunnelling, other paths, anharmonic motion and the other atoms' entropy are left out. None is given where a barrier is too low for the theory, or from a molecule that the method binds by under 3kT. They haven't been checked against measurements, and aren't rates of growth or etching.", "tables": [{"of": "From the adsorbed complex over the saddle. The molecule can desorb instead, so this doesn't rank gases by how readily they react. The products lie above this saddle, so the whole step can be far slower.", "rates": [{"celsius": 150, "log10_per_second": {"r²SCAN+rVV10": 8.0, "HSE06-D3(BJ)": 7.3, "rev-vdW-DF2": 7.8, "RPBE": 6.9, "ωB97M-V": 8.3}, "spread_in_decades": 1.0}, {"celsius": 250, "log10_per_second": {"r²SCAN+rVV10": 8.9, "HSE06-D3(BJ)": 8.3, "rev-vdW-DF2": 8.8, "RPBE": 8.0, "ωB97M-V": 9.1}, "spread_in_decades": 0.8}, {"celsius": 350, "log10_per_second": {"r²SCAN+rVV10": 9.5, "HSE06-D3(BJ)": 9.0, "rev-vdW-DF2": 9.4, "RPBE": 8.8, "ωB97M-V": 9.7}, "spread_in_decades": 0.7}]}, {"of": "Backwards from the path's end over the saddle. The molecule can desorb instead, so this doesn't rank gases by how readily they react.", "rates": [{"celsius": 150, "log10_per_second": {"r²SCAN+rVV10": 7.9, "HSE06-D3(BJ)": 8.0, "rev-vdW-DF2": 7.7, "RPBE": 7.5, "ωB97M-V": 8.2}, "spread_in_decades": 0.5}, {"celsius": 250, "log10_per_second": {"r²SCAN+rVV10": 8.9, "HSE06-D3(BJ)": 9.0, "rev-vdW-DF2": 8.7, "RPBE": 8.6, "ωB97M-V": 9.2}, "spread_in_decades": 0.5}, {"celsius": 350, "log10_per_second": {"r²SCAN+rVV10": 9.6, "HSE06-D3(BJ)": 9.7, "rev-vdW-DF2": 9.5, "RPBE": 9.3, "ωB97M-V": 9.8}, "spread_in_decades": 0.3}]}]}, "states": {"about": "All of these are r²SCAN+rVV10's, unless a key names another method. An atom's number is its place in the cell, and a bonded neighbour is any atom within about 1.3 times the sum of the covalent radii, which at a saddle can be a mere contact. Energies count from the surface before the step, with any arriving gas far away. An imaginary wavenumber is from DFT's curvature along a direction that the optimiser's model gave, so its size is a lower limit. Stiff vibrations are the harmonic ones above 1300 cm⁻¹, of the atoms around the reacting bonds alone. A slab's gap and edges are those of the whole thin slab at its k-points, surface states and underside included, so they aren't the material's own. Where a molecule has no bound empty level, its LUMO is a state of its box. The dipole is the whole cell's, and is positive where its positive end is on top.", "in_order": [{"state": "the surface before the step", "is": "a minimum", "bonded_neighbours_Å": {"Ga127": "N107 1.98, N111 1.98, N100 1.99, F144 2.08, F147 2.12, F151 2.23", "F142": "Ga118 1.76"}, "bader_charges_e": {"Ga127": 1.9, "F142": -0.75}, "gap_eV": {"r²SCAN+rVV10": 2.46, "HSE06-D3(BJ)": 3.31}, "band_edges_from_the_vacuum_eV": {"r²SCAN+rVV10": {"highest_filled": -8.17, "lowest_empty": -5.71}, "HSE06-D3(BJ)": {"highest_filled": -8.77, "lowest_empty": -5.46}}, "dipole_e_Å": -3.0}, {"state": "the arriving gas", "is": "a molecule of C₅H₈O₂", "lengths_Å": {"H153–O160": 1.03}, "stiff_vibrations_per_cm": [1336, 1555, 1634, 2609], "bonded_neighbours_Å": {"H153": "O160 1.03", "O154": "C155 1.25", "O160": "H153 1.03, C158 1.31"}, "bader_charges_e": {"H153": 0.64, "O154": -1.2, "O160": -1.2}, "homo_lumo_gap_eV": {"r²SCAN+rVV10": 4.08, "HSE06-D3(BJ)": 4.96}}, {"state": "the adsorbed complex", "is": "a minimum off the path, the lowest that was found with the gas whole, which may lie at another site", "energy_eV": -3.01, "lengths_Å": {"H153–O160": 1.04, "O154–Ga121": 1.89, "O160–Ga125": 2.07}, "stiff_vibrations_per_cm": [1314, 1524, 1666, 2380], "bonded_neighbours_Å": {"Ga121": "O154 1.89, N104 1.91, N111 1.91, N105 1.94", "Ga125": "N105 1.91, N98 1.92, N109 1.94, O160 2.07", "H153": "O160 1.04", "O154": "C155 1.27, Ga121 1.89", "O160": "H153 1.04, C158 1.36, Ga125 2.07"}, "bader_charges_e": {"Ga121": 1.76, "Ga125": 1.75, "H153": 0.68, "O154": -1.27, "O160": -1.24, "sum over the atoms from the gas": 0.2}, "gap_eV": {"r²SCAN+rVV10": 2.55, "HSE06-D3(BJ)": 3.38}, "dipole_e_Å": -2.26, "other_bonds_since_the_reactants": "Ga121–O154, Ga123–F143 and Ga125–O160 formed, and Ga121–F145, Ga123–F147, Ga125–F143, Ga127–F144 and Ga127–F151 parted"}, {"state": "the path's start", "is": "a minimum", "energy_eV": -2.92, "lengths_Å": {"O154–Ga127": 1.9, "H153–F142": 1.37, "H153–O160": 1.05}, "other_bonds_since_the_reactants": "Ga113–F150, Ga116–O160, Ga119–F143, Ga123–F141 and Ga125–F147 formed, and Ga116–F146, Ga119–F145, Ga127–F144, Ga127–F147 and Ga127–F151 parted"}, {"state": "the saddle", "is": "a saddle", "energy_eV": -2.59, "lengths_Å": {"O154–Ga127": 1.89, "H153–F142": 0.97, "H153–O160": 1.79}, "angles_deg": {"O160–H153–F142": 134}, "imaginary_wavenumber_per_cm": 550, "stiff_vibrations_per_cm": [1322, 1486, 3100], "bonded_neighbours_Å": {"Ga127": "O154 1.89, N107 1.92, N111 1.93, N100 1.94", "F142": "H153 0.97, Ga118 2.01", "H153": "F142 0.97", "O154": "C155 1.30, Ga127 1.89", "O160": "C158 1.31, Ga116 1.91"}, "bader_charges_e": {"Ga127": 1.76, "F142": -0.75, "H153": 0.76, "O154": -1.28, "O160": -1.27}, "gap_eV": {"r²SCAN+rVV10": 2.38, "HSE06-D3(BJ)": 3.1}, "dipole_e_Å": -2.26, "other_bonds_since_the_reactants": "Ga113–F150, Ga116–O160, Ga119–F143, Ga123–F141 and Ga125–F147 formed, and Ga116–F146, Ga119–F145, Ga127–F144, Ga127–F147 and Ga127–F151 parted"}, {"state": "the path's end", "is": "a minimum", "energy_eV": -3.0, "lengths_Å": {"O154–Ga127": 1.89, "H153–F142": 1.13, "H153–O160": 2.67}, "stiff_vibrations_per_cm": [1348, 1370, 1410, 1519], "bonded_neighbours_Å": {"Ga127": "O154 1.89, N107 1.92, N111 1.93, N100 1.93", "F142": "H153 1.13, Ga118 1.91", "H153": "F142 1.13, F152 1.16", "O154": "C155 1.30, Ga127 1.89", "O160": "C158 1.29, Ga116 1.87"}, "bader_charges_e": {"Ga127": 1.76, "F142": -0.74, "H153": 0.73, "O154": -1.29, "O160": -1.28}, "gap_eV": {"r²SCAN+rVV10": 2.34, "HSE06-D3(BJ)": 3.04}, "dipole_e_Å": -2.19, "other_bonds_since_the_reactants": "Ga113–F143, Ga113–F150, Ga116–O160, Ga119–F143, Ga119–F146, Ga123–F141, Ga125–F147 and F152–H153 formed, and Ga116–F146, Ga119–F145, Ga125–F143, Ga127–F144, Ga127–F147 and Ga127–F151 parted"}, {"state": "the surface after the step", "is": "a minimum", "lengths_Å": {"O154–Ga127": 1.91}, "stiff_vibrations_per_cm": [1326, 1491], "bonded_neighbours_Å": {"Ga127": "O154 1.91, N107 1.92, N111 1.93, N100 1.95", "O154": "C155 1.30, Ga127 1.91", "O160": "C158 1.30, Ga116 1.88"}, "bader_charges_e": {"Ga127": 1.77, "O154": -1.28, "O160": -1.27}, "gap_eV": {"r²SCAN+rVV10": 2.31, "HSE06-D3(BJ)": 3.03}, "band_edges_from_the_vacuum_eV": {"r²SCAN+rVV10": {"highest_filled": -7.0, "lowest_empty": -4.7}, "HSE06-D3(BJ)": {"highest_filled": -7.5, "lowest_empty": -4.47}}, "dipole_e_Å": -2.25, "other_bonds_since_the_reactants": "Ga113–F143, Ga113–F150, Ga116–O160, Ga118–F147, Ga119–F143, Ga123–F141 and Ga125–F147 formed, and Ga116–F146, Ga117–F141, Ga119–F145, Ga123–F147, Ga125–F143, Ga127–F144, Ga127–F147 and Ga127–F151 parted"}, {"state": "the leaving gas", "is": "a molecule of HF", "lengths_Å": {"H153–F142": 0.92}, "stiff_vibrations_per_cm": [4093], "bonded_neighbours_Å": {"F142": "H153 0.92", "H153": "F142 0.92"}, "bader_charges_e": {"F142": -0.72, "H153": 0.72}, "homo_lumo_gap_eV": {"r²SCAN+rVV10": 9.74, "HSE06-D3(BJ)": 10.74}}]}, "structures": {"about": "Positions in Å of the reacting groups and the atoms that hold them, with the vacuum along +z. The minima and saddles are r²SCAN+rVV10's. The slab is periodic in its plane, so two bonded atoms may be printed a cell apart.", "the path's start": "N100 4.79 10.08 14.74; N107 3.17 7.33 14.80; N111 1.64 10.12 14.76; Ga116 6.34 9.13 15.32; Ga118 7.95 6.38 15.39; Ga127 3.20 9.16 15.35; F142 8.08 6.83 17.17; F152 9.67 9.19 17.17; H153 7.28 7.92 17.34; O154 3.82 8.93 17.13; C155 3.88 9.53 18.26; C156 2.66 10.06 18.88; C157 5.12 9.64 18.95; C158 6.34 9.22 18.53; C159 7.56 9.29 19.35; O160 6.52 8.65 17.31; H161 2.47 11.05 18.44; H162 2.77 10.18 19.95; H163 1.79 9.46 18.62; H164 5.09 10.11 19.92; H165 8.07 8.32 19.38; H166 7.33 9.62 20.36; H167 8.26 9.99 18.87", "the saddle": "N100 4.79 10.08 14.72; N107 3.16 7.32 14.78; N111 1.63 10.11 14.77; Ga116 6.33 9.13 15.41; Ga118 7.92 6.37 15.32; Ga127 3.21 9.15 15.35; F142 8.18 6.71 17.27; F152 9.60 8.86 17.17; H153 8.10 7.67 17.40; O154 3.94 8.81 17.06; C155 3.97 9.36 18.24; C156 2.70 9.82 18.84; C157 5.17 9.49 18.93; C158 6.45 9.25 18.45; C159 7.62 9.43 19.36; O160 6.76 8.84 17.25; H161 2.41 10.76 18.35; H162 2.81 10.02 19.90; H163 1.89 9.12 18.64; H164 5.11 9.86 19.94; H165 8.19 8.50 19.43; H166 7.31 9.72 20.36; H167 8.28 10.18 18.92", "the path's end": "N100 4.76 10.09 14.70; N107 3.15 7.32 14.76; N111 1.61 10.11 14.78; Ga116 6.29 9.15 15.40; Ga118 7.92 6.38 15.40; Ga127 3.19 9.15 15.33; F142 8.27 6.78 17.23; F152 9.57 8.66 17.21; H153 8.91 7.71 17.30; O154 3.93 8.78 17.03; C155 3.90 9.20 18.25; C156 2.59 9.49 18.86; C157 5.08 9.37 18.96; C158 6.38 9.41 18.44; C159 7.52 9.67 19.36; O160 6.72 9.24 17.21; H161 2.18 10.40 18.40; H162 2.66 9.64 19.94; H163 1.87 8.69 18.64; H164 4.99 9.62 20.01; H165 8.09 8.74 19.49; H166 7.19 10.01 20.34; H167 8.20 10.40 18.91", "the deeper bound state": "N100 4.78 10.08 14.70; N107 3.14 7.33 14.73; N111 1.62 10.10 14.78; Ga116 6.31 9.14 15.40; Ga117 1.57 6.41 15.34; Ga124 -1.60 6.41 15.35; Ga127 3.21 9.16 15.34; F142 1.13 6.46 17.17; F148 -1.16 6.41 17.18; H153 -0.03 6.45 17.29; O154 4.02 8.71 16.99; C155 4.07 9.18 18.20; C156 2.81 9.65 18.81; C157 5.27 9.20 18.90; C158 6.55 8.98 18.39; C159 7.72 9.01 19.30; O160 6.83 8.75 17.14; H161 2.49 10.57 18.30; H162 2.92 9.86 19.87; H163 2.01 8.92 18.65; H164 5.21 9.48 19.94; H165 7.43 9.05 20.34; H166 8.32 9.88 19.04; H167 8.35 8.14 19.11"}, "notes_on_the_results": {"doubts": ["By the path's start, Ga113–F150 and Ga119–F143 formed too. The equation doesn't show that, and the energies include it.", "By the path's end, Ga113–F143 formed, and Ga125–F143 parted too. The equation doesn't show that, and the energies include it.", "At the path's start F147 has already moved 3.2 Å, and bonded to a new metal atom. That move's saddle wasn't sought, and may be the higher one.", "In the adsorbed complex, from which the barrier counts, the gas is bonded to Ga121 and Ga125 and not to the reacting site. It binds there by 3.01 eV in r²SCAN+rVV10, so much of that value may be its release, and not the reaction's own barrier."]}, "run_times": ["search for a molecule's low forms with the learned potential OrbMol-v2, 2 runs (2 to 15 atoms): 16 to 105 s each on 8 vCPUs (AMD EPYC).", "search for the step's paths with the learned potential PET-MAD and D3(BJ) (167 atoms): 8,791 s on 16 vCPUs (AMD EPYC).", "r²SCAN+rVV10 relaxation, with the learned potential PET-MAD choosing the steps, 14 runs (152 to 167 atoms): 59 to 342 s each on 16 vCPUs (AMD EPYC, AMD EPYC 9755, Intel Xeon, Intel Xeon 6975P-C).", "r²SCAN+rVV10 single point, with a search for lower electronic states, 17 runs (152 to 167 atoms): 89 to 359 s each on 16 vCPUs (AMD EPYC, AMD EPYC 9755, Intel Xeon, Intel Xeon 6975P-C).", "r²SCAN+rVV10 relaxation of a molecule in the DFT code, with the learned potential PET-MAD choosing the steps, 3 runs (2 to 15 atoms): 15 to 29 s each on 8 vCPUs (AMD EPYC).", "r²SCAN+rVV10 single point of a molecule in the DFT code, with a search for lower electronic states, 5 runs (2 to 15 atoms): 14 to 48 s each on 8 vCPUs (AMD EPYC, AMD EPYC 9755).", "r²SCAN+rVV10 search for saddles and their ends in the DFT code, with the learned potential PET-MAD choosing the steps (167 atoms): 1,311 s on 16 vCPUs (AMD EPYC).", "rev-vdW-DF2 single point of a molecule in the DFT code, with a search for lower electronic states, 4 runs (2 to 15 atoms): 14 to 31 s each on 8 vCPUs (AMD EPYC).", "RPBE single point of a molecule in the DFT code, with a search for lower electronic states, 4 runs (2 to 15 atoms): 8 to 18 s each on 8 vCPUs (AMD EPYC).", "HSE06-D3(BJ) single point of a molecule in the DFT code, with a search for lower electronic states, 3 runs (2 to 15 atoms): 13 to 35 s each on 8 vCPUs (AMD EPYC).", "ωB97M-V single point of a molecule in the DFT code, with a search for lower electronic states, 3 runs (2 to 15 atoms): 36 to 111 s each on 8 vCPUs (AMD EPYC).", "rev-vdW-DF2 single point, with a search for lower electronic states, 4 runs (152 to 167 atoms): 78 to 170 s each on 16 vCPUs (AMD EPYC, AMD EPYC 9755, Intel Xeon).", "RPBE single point, with a search for lower electronic states, 4 runs (152 to 167 atoms): 48 to 164 s each on 16 vCPUs (AMD EPYC, Intel Xeon, Intel Xeon 6975P-C).", "HSE06-D3(BJ) single point, with a search for lower electronic states, 2 runs (152 to 167 atoms): 17 to 35 s each on one H100.", "ωB97M-V single point, with a search for lower electronic states, 2 runs (152 to 167 atoms): 39 to 40 s each on one H100.", "rev-vdW-DF2 single points on 4 structures in the DFT code, with a search for lower electronic states (167 atoms): 599 s on 16 vCPUs (Intel Xeon).", "RPBE single points on 4 structures in the DFT code, with a search for lower electronic states (167 atoms): 347 s on 16 vCPUs (Intel Xeon).", "HSE06-D3(BJ) single points on 4 structures in the DFT code, with a search for lower electronic states (167 atoms): 71 s on one H100.", "ωB97M-V single points on 4 structures in the DFT code, with a search for lower electronic states (167 atoms): 155 s on one H100.", "r²SCAN+rVV10 force constants by finite differences in the DFT code, 5 runs (152 to 167 atoms): 986 to 2,362 s each on 16 vCPUs (AMD EPYC, AMD EPYC 9755, Intel Xeon).", "r²SCAN+rVV10 force constants by finite differences in the DFT code, 2 runs (2 to 15 atoms): 41 to 205 s each on 8 vCPUs (AMD EPYC).", "search for bound states with the learned potential PET-MAD and D3(BJ) (167 atoms): 375 s on 16 vCPUs (Intel Xeon).", "HSE06-D3(BJ) single point, with a search for lower electronic states, 2 runs (152 to 165 atoms): 371 to 881 s each on 16 vCPUs (AMD EPYC, Intel Xeon).", "ωB97M-V single point, with a search for lower electronic states, 2 runs (152 to 165 atoms): 1,435 to 1,764 s each on 16 vCPUs (AMD EPYC, Intel Xeon).", "search for low forms with the learned potential PET-MAD and D3(BJ) (165 atoms): 2,727 s on 16 vCPUs (AMD EPYC).", "r²SCAN+rVV10 relaxation of a molecule in the DFT code, with the learned potential OrbMol-v2 choosing the steps, 2 runs (2 to 15 atoms): 12 to 28 s each on 16 vCPUs (AMD EPYC).", "HSE06-D3(BJ) single point of a molecule in the DFT code, with a search for lower electronic states (15 atoms): 13 s on one H200.", "ωB97M-V single point of a molecule in the DFT code, with a search for lower electronic states (15 atoms): 21 s on one H200."]}